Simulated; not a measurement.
{"formula": "Zr2Co3Ge2", "space_group": "R3m", "property": "relaxed structure and formation energy", "method": {"name": "r²SCAN", "program": "dft", "known_error": "On magnetic metals in our tests, it missed measured formation enthalpies by 0.08 eV per atom and volumes by 2% on average. Its competing phases and elements may have used any of our builds. Put on one zero, their energies agreed within 0.13 meV per atom in nine of ten, but about one magnetic run in fifty ended in another state."}, "notes": ["A learned potential took the relaxation's first steps, and DFT finished it. No distortion of lower symmetry was looked for, except any that an order of spins or orbitals brings, so the crystal may be unstable against one.", "The hull is built from a list of measured and predicted phases of these elements, in the same method. Most of those were relaxed by a learned potential and then loosely by DFT, which in a few left the potential's cell as it was.", "In our tests the cohesive energies of 22 transition metals missed by 0.4 eV per atom on average, and a compound carries its elements' errors in proportion.", "The states at the Fermi level are averaged over about 0.1 eV.", "A label such as Zr1 counts that element's sites, in the structure's order.", "The formation energy is relative to ω-Zr (lower in r²SCAN than its usual form), ferromagnetic fcc Co (lower in r²SCAN than its usual form) and diamond Ge.", "Our list of phases has no other structure of this formula, so none was compared.", "r²SCAN puts the magnetic metals Cr, Fe and Co too low in energy beside many of their compounds, so one that has been made can seem unstable, most of all where that element is among its competing phases. In our tests, the formation energies of CoSb, Co₂P, Zr₂Co, HfCo₂, FeGe, FeSi and Cr₃Si lay about 0.1 to 0.2 eV per atom above measured ones, but those of Pt's alloys with Cr or Fe (CrPt₃, FePt, FePt₃ and Fe₃Pt) lay about as far below.", "r²SCAN can give a metal moments that are too large, or that the real one lacks, and can choose the wrong order."], "caution": "Some of these results are doubtful; see the notes after them.", "values": {"formation_energy_eV_per_atom": -0.485, "energy_above_hull_meV_per_atom": 100, "cohesive_energy_eV_per_atom": 5.24, "band_gap_eV": 0.0, "states_at_fermi_level_per_eV_per_atom": 0.59, "unenhanced_sommerfeld_coefficient_mJ_per_K2_per_mol_of_atoms": 1.39, "density_g_per_cm3": 8.02, "volume_Å3_per_atom": 14.92, "magnetic_order": "antiferromagnetic", "kind_of_order_is_decided_in_this_method": true, "net_moment_μB_per_formula_unit": 0.0, "dimensions_of_bonding": 3, "is_polar": true, "nearest_neighbours_Å": {"Zr–Co": 2.51, "Co–Ge": 2.53}, "neighbours": {"Zr1": "5 Co (1 at 2.52 and 4 at 2.63 Å) and 6 Ge (3 at 2.89 and 3 at 3.00 Å)", "Zr2": "7 Co (3 at 2.51 and 4 at 2.63 Å) and 6 Ge (3 at 2.91 and 3 at 3.07 Å)", "Co1": "4 Zr (3 at 2.51 and 1 at 2.52 Å), 4 Ge (1 at 2.56 and 3 at 2.60 Å) and 3 Co at 2.96 Å", "Co2": "4 Ge (3 at 2.53 and 1 at 2.60 Å), 4 Zr at 2.63 Å and 3 Co at 2.90 Å", "Co3": "4 Ge (3 at 2.57 and 1 at 2.65 Å), 4 Zr at 2.63 Å and 6 Co (3 at 2.90 and 3 at 2.96 Å)", "Ge1": "7 Co (3 at 2.53, 1 at 2.56 and 3 at 2.57 Å) and 6 Zr (3 at 3.00 and 3 at 3.07 Å)", "Ge2": "5 Co (4 at 2.60 and 1 at 2.65 Å) and 6 Zr (3 at 2.89 and 3 at 2.91 Å)"}, "lowest_mixture_of_other_formulas": [{"formula": "ZrCoGe", "space_group": "Pnma", "share_of_atoms": 0.857, "formation_energy_eV_per_atom": -0.682, "structure_is_from": "the Materials Project"}, {"formula": "Co", "share_of_atoms": 0.143}], "energy_above_that_mixture_meV_per_atom": 100}, "structure": {"cell": {"a": 4.196, "c": 20.552}, "sites": [["Zr", "3a", 0, 0, 0], ["Zr", "3a", 0, 0, 0.4887], ["Co", "3a", 0, 0, 0.1227], ["Co", "3a", 0, 0, 0.6168], ["Co", "3a", 0, 0, 0.8721], ["Ge", "3a", 0, 0, 0.2471], ["Ge", "3a", 0, 0, 0.7434]], "relaxed_in": "r²SCAN", "before_relaxation": {"source": "a calculated one from the Open Quantum Materials Database", "space_group": "R3m", "cell": {"a": 4.217, "c": 20.717}, "sites": [["Zr", "3a", 0, 0, 0], ["Zr", "3a", 0, 0, 0.4892], ["Co", "3a", 0, 0, 0.1227], ["Co", "3a", 0, 0, 0.6166], ["Co", "3a", 0, 0, 0.8726], ["Ge", "3a", 0, 0, 0.2473], ["Ge", "3a", 0, 0, 0.7434]]}}, "notes_on_the_results": {"notes": ["In its magnetic order, a distortion strains the crystal by up to 0.5% and shifts atoms by up to 0.03 Å, which is averaged out in the structure that is given."]}, "run_times": {"relaxation_and_ground_state": ["The learned potential PET-OMat, first guess at the structure, which DFT may not use (7 atoms): 10 s on 4 vCPUs (Intel Xeon).", "r²SCAN single point, 10 runs: from 9 s (7 atoms, 338 k-points, light settings) to 51 s (7 atoms, 864 k-points, spin-polarised) on 4 vCPUs (Intel Xeon), summing to 4.2 min.", "r²SCAN single point, 8 runs (spin-polarised): from 28 s (14 atoms, 196 k-points, light settings) to 3.2 min (28 atoms, 128 k-points, light settings) on 16 vCPUs (Intel Xeon), summing to 10 min.", "r²SCAN relaxation, 2 runs (spin-polarised): 16 s (7 atoms, 392 k-points, 5 steps) and 86 s (14 atoms, 200 k-points, 6 steps) on 16 vCPUs (Intel Xeon).", "r²SCAN single point with band energies (14 atoms, 432 k-points, bands at 299 k-points, spin-polarised): 70 s on 16 vCPUs (AMD EPYC).", "Together these used 3.8 vCPU-hours."]}}